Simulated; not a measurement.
{"formula": "Cs3Rb3Te2Se4", "space_group": "P-62m", "property": "Bader charges", "method": {"name": "r²SCAN+rVV10, with Bader's analysis of the density", "program": "our DFT code", "known_error": "In our tests on over 100 crystals, our DFT code's and VASP's mean charges of an element differed by 0.01 e in the median, and by about 0.3 e at most, in perchlorates, where our DFT code's match a calculation with all the electrons."}, "notes": ["A Bader charge is not an oxidation state: in a salt it's usually smaller, and in an alloy it also counts how the atoms share the space.", "Our own script averages the atoms' charges, and gives any maximum of the density on a bond between two like atoms of a non-metal or metalloid to those atoms.", "The values leave out spin–orbit coupling.", "The remaining notes are on the crystal's structure and ground state.", "Without spin–orbit coupling, a narrow gap in r²SCAN+rVV10 of a compound of Sb, Te, Hg or Tl can be too wide as well as too narrow.", "With spin–orbit coupling a gap in r²SCAN+rVV10 is usually too narrow, so it needn't be nearer the real one than the gap without."], "values": {"mean_charges_e": {"Cs": 0.77, "Rb": 0.79, "Te": -0.77, "Se": -0.79}, "mean_basin_volumes_Å3": {"Cs": 41.8, "Rb": 30.7, "Te": 54.0, "Se": 42.9}}, "structure": {"cell": {"a": 9.648, "c": 6.528}, "sites": [["Cs", "3f", 0.3693, 0, 0], ["Rb", "3g", 0.6694, 0, 0.5], ["Te", "2e", 0, 0, 0.2138], ["Se", "4h", "1/3", "2/3", 0.3153]], "relaxed_in": "r²SCAN+rVV10", "starting_structure": "a calculated one from the Open Quantum Materials Database"}, "ground_state": {"method": "r²SCAN+rVV10", "program": "our DFT code", "energy_above_hull_meV_per_atom": 32, "magnetic_order": "none"}, "notes_on_the_results": {"notes": ["The basins leave out 6% of the cell, where the density is under 0.001 electrons per bohr³."]}, "run_times": {"this_property": ["Our DFT code, r²SCAN+rVV10 single point with Bader charges (12 atoms, 96 k-points): 84 s on 4 vCPUs (Intel Xeon)."]}}